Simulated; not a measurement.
{"fragment": "SiN(CH3)2", "formula": "SiC2H6N", "face": "CoSi₂(111)", "about": "Part of a network of reactions for the thermal atomic layer deposition of CoSi2 on itself. The slab was cut from the crystal at rev-vdW-DF2's lattice (a = 5.349 Å), and is 10.7 Å thick, with its lowest 50% of atoms held and Si outermost. In rev-vdW-DF2 it had the lowest surface energy of 18 endings of 9 low-index faces that aren't polar, each in its smallest cell, at chemical potentials midway between those of the film's equilibria with its two neighbouring solids. In rev-vdW-DF2's tests of this slab with Cl, CO and an adatom, a finer k-mesh than the energies' moved an energy of adsorption by up to 0.02 eV (1.6%), a wider cell (where the site was the same) by 0.01 eV (1.2%), and more held layers by 0.09 eV (7.5%), where the percentages are of those energies' mean size.", "method": "Plane-wave PAW DFT. rev-vdW-DF2 made the structures and vibrations, from starts that learned potentials proposed, and r²SCAN+rVV10, optB88-vdW and RPBE are single points on those structures. optB88-vdW is close kin to rev-vdW-DF2, so their agreement shows little, and RPBE has no dispersion, so it binds large fragments too weakly. A star marks what is adsorbed. Each fragment is alone in its cell on a clean face, where a film that grows is crowded and rough. Energies are electronic, with no zero-point energy unless they say so. The slab is Co36Si72, with its lowest 54 atoms held, in a cell of 1.12 nm² by 27.5 Å, with a dipole correction. Its k-mesh is 2×2 shifted for structures and 3×3 shifted for energies, which are extrapolated from a Gaussian smearing of 0.2 eV. Each energy had a search for lower electronic states. rev-vdW-DF2's also tested for a magnet, and the other methods have spin only where it found one. Free molecules and solids were relaxed in rev-vdW-DF2 too, in cells and meshes of their own, and each method has one cutoff for them and the slab. Atoms count as bonded within 1.22 times the sum of their covalent radii plus 0.1 Å, and hollows of different stacking aren't told apart. Wavenumbers are with the slab held still, so by the reduced mass the stretch of a bond to one of its atoms is too low, by up to about half where that atom is much the lighter.", "search": "The learned potential PET-MAD relaxed 112 starts, which were made by docking it at random sites. It then tried 64 changes to the lowest. Another learned potential relaxed 144 more starts. DFT relaxed 5 of the proposed structures.", "known_errors": ["Against 9 binding energies of H, O and small molecules on Ru, Rh and Ir, derived from measurements, the mean absolute error was 0.33 eV (29% of the mean size) in rev-vdW-DF2, 0.49 (43%) in r²SCAN+rVV10, 0.33 (29%) in optB88-vdW and 0.29 (25%) in RPBE. In rev-vdW-DF2, all of them were too strong. RPBE's error is mostly that of NH₃ and two alkanes, which it binds too weakly or not at all. In rev-vdW-DF2, 7 differences between them of over 0.2 eV (0.61 on average) were 25% off, and 100% had the right sign. So rev-vdW-DF2 missed our pass mark (0.2 eV and 25%, with differences under 50% off and 85% right in sign). Trends between faces are barely tested. No measured case had a halogen, a precursor or a large ligand, or was on Mo or a compound.", "A random 75 early fragments were searched again, about three times as hard and from another seed. In rev-vdW-DF2 that found a state over 0.1 eV lower (3% of a mean formation energy) in 6 of them, by at most 0.8 eV. The larger ones among them had had about 50 to 65 starts on PET-MAD, where later ones have 112."], "formation_energy_eV": {"reaction": "2 CH4(g) + NH3(g) + SiH4(g) → SiN(CH3)2* + 4.5 H2(g)", "rev-vdW-DF2": 0.64, "r²SCAN+rVV10": 0.55, "optB88-vdW": 0.8, "RPBE": 1.55, "range": "1.00 eV, 113% of their mean size (0.25 eV without RPBE)", "signs": "agree"}, "in_rev-vdW-DF2": {"bonded": "Si to 3 Co and 4 Si", "bonds_to_the_slab_Å": {"Si10–Si(s)": [2.45, 2.49, 2.49, 2.52], "Si10–Co(s)": [2.47, 2.47, 2.62]}, "own_bonds_Å": {"C1–N5": 1.46, "N5–C6": 1.46, "N5–Si10": 1.73}, "bader_charge_e": 0.34, "bader_charges_e": {"C1": 0.34, "N5": -1.43, "C6": 0.34, "Si10": 1.04}, "work_function_eV": {"clean": 5.15, "with_it": 4.44}, "d_band_centre_of_the_bonded_atoms_when_clean_eV": -1.26, "largest_move_of_a_slab_atom_Å": 0.21, "wavenumbers_cm-1": "51 57 81 143 174 187 215 225 271 337 390 662 961 1046 1074 1117 1155 1250 1391 1415 1422 1433 1440 1460 2874 2877 2941 2946 3001 3001", "poses_and_their_eV_above_it_on_the_structures_mesh": [["Si to 3 Co and 4 Si", 0.0], ["N to 1 Si; Si to 1 Co and 2 Si", 0.03], ["Si to 1 Co and 2 Si", 0.39]], "structure_Å": "C1 0.00 0.00 3.37; H2 -0.02 -0.59 4.30; H3 0.88 -0.31 2.79; H4 0.12 1.07 3.65; N5 -1.22 -0.24 2.61; C6 -2.44 0.01 3.37; H7 -3.32 -0.30 2.78; H8 -2.56 1.08 3.64; H9 -2.43 -0.58 4.30; Si10 -1.22 -0.14 0.89; Si(s) -1.22 -0.06 -1.63; Co(s) -2.99 -1.12 -0.54; Co(s) 0.55 -1.12 -0.53; Co(s) -1.22 2.02 -0.58; Si(s) -1.22 -2.45 0.06; Si(s) -3.21 1.09 0.04; Si(s) 0.77 1.10 0.04"}, "run_times": ["a search for a fragment's poses with the learned potential PET-MAD (118 atoms): 751 s on 16 vCPUs (Intel Xeon).", "relaxations with a learned potential, and not DFT (118 atoms): 16 s on one shared H100.", "rev-vdW-DF2 relaxation of a slab, 6 runs (108 to 118 atoms): 32 to 340 s each on 16 vCPUs (AMD EPYC).", "rev-vdW-DF2 single point on a slab, with a search for lower electronic states, 4 runs (108 to 118 atoms): 19 to 485 s each on 16 vCPUs (AMD EPYC).", "r²SCAN+rVV10 single point on a slab, with a search for lower electronic states, 2 runs (108 to 118 atoms): 115 to 249 s each on 16 vCPUs (AMD EPYC).", "optB88-vdW single point on a slab, with a search for lower electronic states, 2 runs (108 to 118 atoms): 45 to 92 s each on 16 vCPUs (AMD EPYC).", "RPBE single point on a slab, with a search for lower electronic states, 2 runs (108 to 118 atoms): 34 to 65 s each on 16 vCPUs (AMD EPYC).", "rev-vdW-DF2 force constants of an adsorbate by finite differences in the DFT code, 2 runs (118 atoms): 701 to 712 s each on 16 vCPUs (AMD EPYC)."]}